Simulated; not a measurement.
{"formula": "La6Mg5Sb", "space_group": "Cmmm", "property": "electric field gradients and quadrupole couplings", "method": {"name": "r²SCAN", "program": "dft", "known_error": "In our tests on 74 crystals, 83 quadrupole couplings of various elements lay typically 10% from the measured ones, and within 25% four times in five, though small ones can be far off."}, "notes": ["The gradients are for atoms at rest. Vzz is the tensor's principal value of largest size. A coupling is the size of eQVzz/h, for the isotope's tabulated quadrupole moment Q (Stone, IAEA, INDC(NDS)-0833, 2021). A site's number counts its element's sites in the structure's order.", "Spin–orbit coupling is left out, which can move the gradients at and beside Sb. In our tests it moved some heavy elements' by next to nothing, and Bi's in Bi₂Se₃ by over half."], "caution": "Some of these results are doubtful; see the notes after them.", "structure": {"cell": {"a": 5.64, "b": 17.021, "c": 7.806}, "sites": [["La", "4k", 0, 0, 0.2578], ["La", "8n", 0, 0.3362, 0.2462], ["Mg", "2b", 0.5, 0, 0], ["Mg", "4i", 0, 0.165, 0], ["Mg", "4j", 0, 0.1783, 0.5], ["Sb", "2c", 0.5, 0, 0.5]], "relaxed_in": "r²SCAN", "starting_structure": "a calculated one from the Alexandria database"}, "values": {"sites": {"La1": {"Vzz_1e21_V_per_m2": -1.96, "asymmetry": 0.4, "isotope": "139La", "quadrupole_coupling_size_MHz": 9.78, "highest_NQR_line_MHz": 2.06}, "La2": {"Vzz_1e21_V_per_m2": 2.95, "asymmetry": 0.64, "isotope": "139La", "quadrupole_coupling_size_MHz": 14.7, "highest_NQR_line_MHz": 3.02}, "Mg1": {"Vzz_1e21_V_per_m2": 1.16, "asymmetry": 0.52, "isotope": "25Mg", "quadrupole_coupling_size_MHz": 5.58, "highest_NQR_line_MHz": 1.6}, "Mg2": {"Vzz_1e21_V_per_m2": -0.44, "asymmetry": 0.43, "isotope": "25Mg", "quadrupole_coupling_size_MHz": 2.09, "highest_NQR_line_MHz": 0.607}, "Mg3": {"Vzz_1e21_V_per_m2": -0.4, "asymmetry": 0.86, "isotope": "25Mg", "quadrupole_coupling_size_MHz": 1.93, "highest_NQR_line_MHz": 0.523}, "Sb": {"Vzz_1e21_V_per_m2": -3.97, "asymmetry": 0.92, "Vzz_axis": "along a", "isotope": "121Sb", "quadrupole_coupling_size_MHz": 52.1, "highest_NQR_line_MHz": 14.0}}}, "ground_state": {"method": "r²SCAN", "program": "dft", "energy_above_hull_meV_per_atom": 55, "magnetic_order": "none"}, "notes_on_the_results": {"notes": ["By Löwdin's projections, Sb's p orbital along the axis of Vzz holds 1.29 electrons, and the two across it 1.27 each on average. These counts move charge from anions to cations, so they compare only between sites with like neighbours, and to about 0.03 electron. In our tests an imbalance of under 0.2 electron followed the gradient poorly.", "At La1, La2, Mg1, Mg2 and Mg3, a coarser mesh of k-points may change the gradient by up to a quarter, or by 0.04 × 10²¹ V/m² where it is small.", "Where the asymmetry is near 1, Vzz's sign and axis say little."]}, "run_times": {"this_property": ["r²SCAN single point with electric field gradients, 2 runs (12 atoms): 11 s (240 k-points) and 19 s (540 k-points) on 16 vCPUs (AMD EPYC).", "r²SCAN single point (12 atoms, 240 k-points): 16 s on 16 vCPUs (AMD EPYC).", "Together these used 12 vCPU-minutes."]}}